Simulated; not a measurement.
{"fragment": "CHCHCCH", "formula": "C4H3", "face": "Rh(100)", "about": "Part of a network of reactions for the thermal atomic layer deposition of Rh on itself. The slab was cut from the crystal at rev-vdW-DF2's lattice (a = 3.811 Å), and is 7.6 Å thick, with its lowest 60% of atoms held. In rev-vdW-DF2 its surface energy is 14% above that of the lowest face that was tried, (111). In rev-vdW-DF2's tests of this slab with Cl, CO and an adatom, a finer k-mesh than the energies' moved an energy of adsorption by up to 0.01 eV (0.6%), a wider cell (where the site was the same) by 0.007 eV (0.4%), and more held layers by 0.02 eV (1.1%), where the percentages are of those energies' mean size.", "method": "Plane-wave PAW DFT. rev-vdW-DF2 made the structures and vibrations, from starts that learned potentials proposed, and r²SCAN+rVV10, optB88-vdW and RPBE are single points on those structures. optB88-vdW is close kin to rev-vdW-DF2, so their agreement shows little, and RPBE has no dispersion, so it binds large fragments too weakly. A star marks what is adsorbed. Each fragment is alone in its cell on a clean face, where a film that grows is crowded and rough. Energies are electronic, with no zero-point energy unless they say so. The slab is Rh80, with its lowest 48 atoms held, in a cell of 1.16 nm² by 22.5 Å, with a dipole correction. Its k-mesh is 2×2 shifted for structures and 3×3 for energies, which are extrapolated from a Gaussian smearing of 0.2 eV. Each energy had a search for lower electronic states. rev-vdW-DF2's also tested for a magnet, and the other methods have spin only where it found one. Free molecules and solids were relaxed in rev-vdW-DF2 too, in cells and meshes of their own, and each method has one cutoff for them and the slab. Atoms count as bonded within 1.22 times the sum of their covalent radii plus 0.1 Å, and hollows of different stacking aren't told apart. Wavenumbers are with the slab held still, so by the reduced mass the stretch of a bond to one of its atoms is too low, by up to about half where that atom is much the lighter.", "search": "The learned potential PET-MAD relaxed 112 starts, which were made by docking it at random sites. It then tried 64 changes to the lowest. Another learned potential relaxed 144 more starts. DFT relaxed 2 of the proposed structures.", "known_errors": ["Against 9 binding energies of H, O and small molecules on Ru, Rh and Ir, derived from measurements, the mean absolute error was 0.33 eV (29% of the mean size) in rev-vdW-DF2, 0.49 (43%) in r²SCAN+rVV10, 0.33 (29%) in optB88-vdW and 0.29 (25%) in RPBE. In rev-vdW-DF2, all of them were too strong. RPBE's error is mostly that of NH₃ and two alkanes, which it binds too weakly or not at all. In rev-vdW-DF2, 7 differences between them of over 0.2 eV (0.61 on average) were 25% off, and 100% had the right sign. So rev-vdW-DF2 missed our pass mark (0.2 eV and 25%, with differences under 50% off and 85% right in sign). Trends between faces are barely tested. No measured case had a halogen, a precursor or a large ligand, or was on Mo or a compound.", "A random 75 early fragments were searched again, about three times as hard and from another seed. In rev-vdW-DF2 that found a state over 0.1 eV lower (3% of a mean formation energy) in 6 of them, by at most 0.8 eV. The larger ones among them had had about 50 to 65 starts on PET-MAD, where later ones have 112."], "first_starts_that_became_something_else_on_PET-MAD": {"CHCCHC* + H*": 4, "CHCHCC* + H*": 4, "CHCCCH* + H*": 4, "cyclo[CCHCHCH]*": 3}, "formation_energy_eV": {"reaction": "4 CH4(g) → CHCHCCH* + 6.5 H2(g)", "rev-vdW-DF2": 3.16, "r²SCAN+rVV10": 3.46, "optB88-vdW": 3.29, "RPBE": 4.72, "range": "1.56 eV, 43% of their mean size (0.30 eV without RPBE)", "signs": "agree"}, "in_rev-vdW-DF2": {"bonded": "C to 2 Rh (×3); C to 1 Rh", "bonds_to_the_slab_Å": {"C1–Rh(s)": [2.09, 2.1], "C3–Rh(s)": [1.99, 2.07], "C4–Rh(s)": [2.27], "C6–Rh(s)": [2.06, 2.08]}, "own_bonds_Å": {"C1–H2": 1.1, "C1–C3": 1.43, "C3–C4": 1.43, "C4–H5": 1.1, "C4–C6": 1.46, "C6–H7": 1.1}, "bader_charge_e": -0.53, "bader_charges_e": {"C1": -0.21, "H2": 0.07, "C3": -0.22, "C4": -0.05, "H5": 0.06, "C6": -0.23, "H7": 0.05}, "work_function_eV": {"clean": 5.37, "with_it": 4.93}, "d_band_centre_of_the_bonded_atoms_when_clean_eV": -1.69, "largest_move_of_a_slab_atom_Å": 0.15, "wavenumbers_cm-1": "183 263 321 345 423 434 471 526 570 678 685 834 908 1018 1063 1145 1228 1365 2938 2953 2979", "poses_and_their_eV_above_it_on_the_structures_mesh": [["C to 2 Rh (×3); C to 1 Rh", 0.0], ["C to 2 Rh (×3); C to 1 Rh", 0.29]], "structure_Å": "C1 0.00 0.00 1.49; H2 -0.02 0.50 2.48; C3 0.07 -1.42 1.38; C4 -0.47 -2.60 1.98; H5 -1.10 -2.50 2.88; C6 -0.08 -3.94 1.59; H7 -0.16 -4.70 2.39; Rh(s) -1.34 0.81 0.10; Rh(s) 1.30 0.83 0.09; Rh(s) -1.47 -1.88 0.07; Rh(s) 1.43 -1.83 -0.01; Rh(s) -1.37 -4.55 0.07; Rh(s) 1.28 -4.49 0.13"}, "run_times": ["a search for a fragment's poses with the learned potential PET-MAD (87 atoms): 721 s on 16 vCPUs (Intel Xeon).", "relaxations with a learned potential, and not DFT (87 atoms): 24 s on one shared H100.", "rev-vdW-DF2 relaxation of a slab, 3 runs (80 to 87 atoms): 67 to 188 s each on 16 vCPUs (AMD EPYC, Intel Xeon).", "rev-vdW-DF2 single point on a slab, with a search for lower electronic states, 3 runs (80 to 87 atoms): 26 to 531 s each on 16 vCPUs (AMD EPYC).", "r²SCAN+rVV10 single point on a slab, with a search for lower electronic states, 2 runs (80 to 87 atoms): 194 to 309 s each on 16 vCPUs (AMD EPYC, Intel Xeon).", "optB88-vdW single point on a slab, with a search for lower electronic states, 2 runs (80 to 87 atoms): 54 to 98 s each on 16 vCPUs (AMD EPYC, Intel Xeon).", "RPBE single point on a slab, with a search for lower electronic states, 2 runs (80 to 87 atoms): 41 to 92 s each on 16 vCPUs (Intel Xeon).", "rev-vdW-DF2 force constants of an adsorbate by finite differences in the DFT code, 2 runs (87 atoms): 376 to 570 s each on 16 vCPUs (AMD EPYC)."]}